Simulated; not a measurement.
{"formula": "KMn5Cl12", "space_group": "P2_1/m", "property": "magnetic ground state among collinear orders", "method": {"name": "r²SCAN+U+rVV10 (U = 1.7 eV on Mn)", "program": "dft", "known_error": "On oxides and halides with a U in our tests, it told rightly whether a magnet has a net moment or is an antiferromagnet in 158 of 184, missed measured ordered moments by 0.3 μB on average, and gave an order to 10 of 11 that really have none. Its competing phases and elements may have used any of our builds. Put on one zero, their energies agreed within 0.13 meV per atom in nine of ten, but about one magnetic run in fifty ended in another state."}, "notes": ["The moments are spins alone, and a site's is that within a sphere whose radius is about 0.4 of its atom's shortest bond.", "A label such as Mn1 counts that element's sites, in the structure's order.", "The polarisation is averaged over about 0.1 eV."], "caution": "Some of these results are doubtful; see the notes after them.", "structure": {"cell": {"a": 6.459, "b": 11.354, "c": 11.949, "beta": 100.04}, "sites": [["K", "2e", 0.2077, 0.25, 0.412], ["Mn", "2e", 0.7436, 0.25, 0.0001], ["Mn", "4f", 0.2486, 0.0833, 0.9986], ["Mn", "4f", 0.2534, 0.5838, 0.5128], ["Cl", "2e", 0.1189, 0.25, 0.1188], ["Cl", "2e", 0.3727, 0.25, 0.8823], ["Cl", "2e", 0.6195, 0.25, 0.3518], ["Cl", "2e", 0.9206, 0.25, 0.5971], ["Cl", "4f", 0.0136, 0.5299, 0.6356], ["Cl", "4f", 0.1233, 0.5848, 0.1145], ["Cl", "4f", 0.3828, 0.5825, 0.8858], ["Cl", "4f", 0.4718, 0.0827, 0.6011]], "relaxed_in": "r²SCAN+U+rVV10 (U = 1.7 eV on Mn)", "starting_structure": "a calculated one from the Alexandria database"}, "values": {"magnetic_order": "ferromagnetic", "kind_of_order_is_decided_in_this_method": false, "net_moment_μB_per_formula_unit": 24.0, "magnetisation_T": 0.65, "site_moments_μB": {"Mn1": 4.52, "Mn3": 4.18, "Mn2": 4.51, "Cl1": 0.07, "Cl2": 0.08, "Cl4": -0.03, "Cl3": 0.08, "Cl6": 0.07, "Cl7": 0.08, "Cl8": -0.04}, "spin_polarisation_at_fermi_level_percent": 100, "whole_band_gap_of_the_insulating_spin_eV": 4.72, "list_of_orders": [{"order": "parallel spins", "energy_meV_per_magnetic_atom": 0}, {"order": "spins opposed in none of the Mn–Mn pairs at 3.77 Å, half at 6.20 Å and half at 6.24 Å", "energy_meV_per_magnetic_atom": 0.4}, {"order": "spins opposed in none of the Mn–Mn pairs at 3.77 Å, all at 6.20 Å and all at 6.24 Å", "energy_meV_per_magnetic_atom": 1.0}, {"order": "spins opposed in half of the Mn–Mn pairs at 3.77 Å, 1/4 at 6.20 Å and half at 6.24 Å", "energy_meV_per_magnetic_atom": 2.4}]}, "ground_state": {"method": "r²SCAN+U+rVV10", "program": "dft", "energy_above_hull_meV_per_atom": 47}, "notes_on_the_results": {"notes": ["By their coarse meshes of k-points, the list's energies can be several meV off.", "The crystal's relaxation began in space group C2/m with 18 atoms in the primitive cell, and didn't keep that symmetry.", "The magnetic order is undecided, since the lowest states are too close to rank with confidence. One of them has a net moment of 6.0 μB per formula unit, and the values are for another.", "This is the lowest state found from 36 collinear starts. The list's distances and energies, per Mn, are from rougher runs with fewer k-points, on the structure to which parallel spins first relaxed. With the two compared states relaxed and with the full k-points, the best other state (spins opposed in none of the pairs at 3.77 Å, all at 6.20 Å and all at 6.24 Å) lies 0.4 meV per Mn higher. The list leaves out further states, from +2.6 up.", "Parallel spins gain 6.0 meV per Mn by a distortion that changes the crystal's symmetry, to which an opposed order led, and the comparison allows for that.", "The electrons with a U may settle in several states, and this is the lowest that a search found in this cell.", "The ground state's Fermi level lies about 0.3 eV below a gap of about 3.3 eV, with 2 holes between them for every 36 atoms. It is a half-metal, with its gap in the minority spin.", "The crystal comes out as a metal with its U, which suits insulators: a U favours moments, and an order of charges or orbitals that would open a gap can be missed."]}}